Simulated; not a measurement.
{"formula": "MnCo4Ge6", "space_group": "I-42m", "property": "magnetic moments under pressure", "method": {"name": "r²SCAN, from cells of slightly less and more volume with the shape and atoms relaxed, at 0 K", "program": "dft", "known_error": "In our tests of r²SCAN on three strongly magnetic metals, the net moment's fall with pressure was within 12% of the measured one in two of them, but three times too small in YFe₂, and in 29 crystals whose d ln m/d ln V was 1 or more, another meta-GGA found no magnetic order in half, and typically differed by a factor of two in the rest."}, "notes": ["The remaining notes are on the crystal's structure and ground state.", "r²SCAN puts the magnetic metals Cr, Fe and Co too low in energy beside many of their compounds, so one that has been made can seem unstable, most of all where that element is among its competing phases.", "r²SCAN can give a metal moments that are too large, or that the real one lacks, and can choose the wrong order."], "caution": "The crystal's structure or ground state is in some doubt; see the notes after the results.", "values": {"log_moment_slope_with_log_volume": 0.28, "hydrostatic_bulk_modulus_GPa": 145}, "structure": {"cell": {"a": 6.077, "c": 8.584}, "sites": [["Mn", "2a", 0, 0, 0], ["Co", "8i", 0.1829, 0.1829, 0.4226], ["Ge", "4c", 0, 0.5, 0], ["Ge", "8i", 0.1628, 0.1628, 0.7082]], "relaxed_in": "r²SCAN", "starting_structure": "a calculated one from the Alexandria database"}, "ground_state": {"method": "r²SCAN", "program": "dft", "energy_above_hull_meV_per_atom": 66, "magnetic_order": "ferromagnetic", "kind_of_order_is_decided_in_this_method": false}, "notes_on_the_results": {"notes": ["With 2% less and more volume (steps of 0.02 in ln V), and the shape and atoms relaxed, in the same magnetic order, the pressure changes by +3.04 and −2.77 GPa, which is a bulk modulus of 145 GPa. Each 1% of volume changes a by 0.34% and c by 0.31%.", "The integral of the spin density's size, which is 0.51 μB per atom, changes by −0.55% when squeezed and by +0.56% when stretched, so d ln m/d ln V is 0.28. The net moment changes by −0.015 and +0.015 μB per formula unit.", "The remaining notes are on the crystal's structure and ground state.", "The magnetic order is undecided, since the lowest states are too close to rank with confidence."]}, "run_times": {"this_property": ["r²SCAN relaxation in a fixed cell, 5 runs (11 atoms, 8×8×8 k-mesh, spin-polarised): from 27 s (2 steps) to 47 s (4 steps) on 16 vCPUs (AMD EPYC), summing to 3.1 min."]}}